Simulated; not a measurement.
{"formula": "LaSiBO5", "space_group": "P3_1", "property": "surface energy and band edges", "of": {"face": "(1 0 -1 0)", "terminations": ["O (out of LaSiO), with O at 0.77 Å, LaSi at 1.12 Å and O at 1.60 Å beneath it as cut", "O, with O at 0.91 Å, LaSi (out of LaSiO) at 1.17 Å and O at 1.55 Å beneath it as cut"]}, "method": {"name": "r²SCAN on a slab, with HSE06 for the band edges that are marked so", "program": "dft", "known_error": "In our tests on ten faces, ionisation energies were on average 0.4 eV off in HSE06 and 0.8 in r²SCAN, and up to 1.1 and 1.7 too low (MgO), and seven faces' affinities 0.3 and 0.4 eV off on average, and up to 0.9 and 1.2; the surface energy is untested."}, "notes": ["The band edges are the crystal's own, and leave out the face's states in the gap, which either side may hold.", "The cut isn't flat, but goes round some atoms.", "The cut breaks 17.2 La–O (2.41 to 2.69 Å) bonds per nm², for the two new faces together.", "The slab's two sides differ, so its energy and stress are their means, and any pair of numbers is in the order of the terminations.", "The slab is bare and stoichiometric. A learned potential (PET-OMat) chose its cut and starting positions, from which r²SCAN relaxed it, with its middle held. A reconstruction may have been missed.", "The remaining notes are on the crystal's structure and ground state.", "The gap in r²SCAN is typically 20 to 30% too narrow, by our tests."], "caution": "The crystal's structure or ground state is in some doubt; see the notes after the results.", "structure": {"cell": {"a": 6.89, "c": 6.738}, "sites": [["La", "3a", -0.0008, 0.4093, 0], ["Si", "3a", -0.002, 0.4135, 0.5016], ["B", "3a", 0.1011, 0.1133, 0.3123], ["O", "3a", -0.0513, 0.9476, 0.4518], ["O", "3a", 0.1348, 0.6068, 0.6611], ["O", "3a", 0.1532, 0.3465, 0.361], ["O", "3a", 0.3324, 0.1414, 0.3137], ["O", "3a", 0.5458, 0.3987, 0.6716]], "relaxed_in": "r²SCAN", "starting_structure": "a measured one from the Crystallography Open Database", "slab": {"atoms": 72, "thickness_A": 17.9, "surface_cell": {"a": 6.74, "b": 6.89, "gamma": 90.0}}}, "values": {"mean_surface_energy_J_per_m2": 1.07, "ionisation_energy_eV": [7.51, 7.44], "electron_affinity_eV": [2.32, 2.24], "ionisation_energy_hse06_eV": [8.36, 8.29], "electron_affinity_hse06_eV": [1.18, 1.11], "filled_surface_states_above_valence_top_eV": 0.7, "empty_surface_states_below_conduction_bottom_eV": 0.33, "mean_tensile_surface_stress_averaged_over_directions_N_per_m": 1.9, "outer_atoms_move_out_from_slab_middle_A": [{"O": -0.23}, {"O": -0.24}]}, "ground_state": {"method": "r²SCAN", "program": "dft", "energy_above_hull_meV_per_atom": 0, "magnetic_order": "none"}, "notes_on_the_results": {"notes": ["The remaining notes are on the crystal's structure and ground state.", "The crystal's relaxation moved far from the starting structure."]}, "run_times": {"this_property": ["The learned potential PET-OMat, first guess at the structure, which DFT may not use (24 atoms): 9 s on 4 vCPUs (AMD EPYC).", "The learned potential PET-OMat, screening and relaxations of candidate slabs, 2 runs (at most 128 atoms): 6.2 min (1 face) and 20 min (13 faces) on 16 vCPUs (AMD EPYC).", "r²SCAN single point, 10 runs: from 15 s (48 atoms, 4 k-points, cell with vacuum) to 9.0 min (144 atoms, 40 k-points, cell with vacuum) on 16 vCPUs (AMD EPYC), summing to 25 min.", "r²SCAN single point, 3 runs: from 19 s (24 atoms, 42 k-points) to 52 s (48 atoms, 9 k-points, cell with vacuum) on 4 vCPUs (Intel Xeon 6975P-C), summing to 93 s.", "r²SCAN relaxation in a fixed cell (48 atoms, 9 k-points, cell with vacuum, 7 steps): 5 s on one H100 GPU.", "r²SCAN relaxation in a fixed cell (72 atoms, 9 k-points, cell with vacuum, 5 steps): 37 s on 16 vCPUs (AMD EPYC).", "r²SCAN single point with band energies (72 atoms, 9 k-points, bands at 20 k-points, cell with vacuum): 83 s on 16 vCPUs (AMD EPYC).", "r²SCAN single point with band energies, 2 runs (24 atoms, bands at 1 k-point): 10 s (18 k-points) and 14 s (3×3×3 k-mesh) on 4 vCPUs (AMD EPYC).", "HSE06 single point with band energies (24 atoms, 18 k-points, bands at 6 k-points): 21 s on 16 vCPUs (AMD EPYC).", "HSE06 single point (48 atoms, 4 k-points, cell with vacuum): 8.6 min on 16 vCPUs (AMD EPYC).", "Together these used 17 vCPU-hours and 5 s of an H100.", "These runs were for 3 cuts of its faces together."]}}